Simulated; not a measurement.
{"formula": "Ti4CoNi", "space_group": "F-43m", "property": "orbital make-up of the electronic states", "method": {"name": "r²SCAN, with Löwdin's projections of the states", "program": "our DFT code", "known_error": "In our tests on 61 crystals, our DFT code and VASP agreed within 0.05 eV on a centre and 1 point on a share nine times in ten, but another choice of orbitals often changes a share by 10 to 60% of itself, and typically moves a centre by 0.1 eV, or by 0.3 for an early metal's d and 0.7 for a metal's p."}, "notes": ["Our DFT code projects the states on free atoms' orbitals, made orthogonal by Löwdin's method, and our own script averages over energy, so counts and shares are approximate.", "A shell's centre is the mean energy of the middle 80% of its filled states, over all its element's atoms, and its marks are the means around their 10% and 90% points. Its count includes its share of the bonds, so a formally empty shell has one too.", "Energies are from the Fermi level, and states are counted down to −12 eV, or −17 for Ti 3d. A shell may have gaps between its marks, so its centre is a mean and needn't be a level. Weight in a distant band can pull a mark far out, and the centre too.", "Densities of states are of both spins, and are converged to about 5%, except beside narrow peaks and in dips. Those at the Fermi level are averaged over about 0.1 eV, so beside a steep edge they take in its tail.", "The rest of the states lies in shells that aren't named, such as most elements' outer s, or in no orbital, as between the atoms. Most metals' empty p shells aren't projected on, so their neighbours' counts and shares take in part of that weight.", "The remaining notes are on the crystal's structure and ground state.", "r²SCAN puts the magnetic metals Cr, Fe and Co too low in energy beside many of their compounds, so one that has been made can seem unstable, most of all where that element is among its competing phases."], "caution": "The crystal's structure or ground state is in some doubt; see the notes after the results.", "values": {"filled_shells": {"Ti 3d": {"electrons_per_atom": 2.9, "centre_eV": -1.79, "lower_mark_eV": -3.5, "upper_mark_eV": -0.3}, "Co 3d": {"electrons_per_atom": 7.9, "centre_eV": -2.27, "lower_mark_eV": -3.3, "upper_mark_eV": -1.1}, "Ni 3d": {"electrons_per_atom": 8.8, "centre_eV": -2.43, "lower_mark_eV": -3.4, "upper_mark_eV": -1.4}}, "states_at_the_fermi_level_per_eV_per_atom": 0.86, "mean_states_per_eV_per_atom_in_ranges_from_the_fermi_level": {"−1.5 to 0 eV": 0.98, "−0.3 to 0 eV": 0.98, "0 to 0.3 eV": 1.01, "0 to 1.5 eV": 1.34}, "shares_at_the_fermi_level_percent": {"Ti 3d": 68, "Ni 3d": 10, "Co 3d": 6, "the rest": 16}, "states_at_the_fermi_level_per_eV_per_atom_of_its_element": {"Ti 3d": 0.88, "Co 3d": 0.33, "Ni 3d": 0.5}}, "structure": {"cell": {"a": 11.207}, "sites": [["Ti", "16e", 0.1174, 0.1174, 0.1174], ["Ti", "24f", 0.3132, 0, 0], ["Ti", "24g", 0.5633, 0.25, 0.25], ["Co", "16e", 0.9009, 0.9009, 0.9009], ["Ni", "16e", 0.3361, 0.3361, 0.3361]], "relaxed_in": "r²SCAN", "starting_structure": "a calculated one from the Materials Project"}, "ground_state": {"method": "r²SCAN", "program": "our DFT code", "energy_above_hull_meV_per_atom": 21, "magnetic_order": "ferrimagnetic", "kind_of_order_is_decided_in_this_method": false}, "notes_on_the_results": {"notes": ["Within 1.5 eV of the Fermi level the density of states, per eV and atom and averaged over about 0.1 eV, is highest (1.74) at +1.05 eV. Within 1.5 eV of the Fermi level it is lowest (0.61) at −0.50 eV.", "The remaining notes are on the crystal's structure and ground state.", "Another structure of this formula, one from OQMD in space group P4/mmm, lies 13 meV per atom below the crystal.", "The magnetic order is undecided, since the lowest states are too close to rank with confidence. DFT often gives a metal weak moments that the real one lacks, so this one's may not be real."]}, "run_times": {"this_property": ["Our DFT code, r²SCAN single point with density of states (24 atoms, 6×6×6 k-mesh, 10×10×10 k-mesh for the density of states, spin-polarised): 2.0 min on 16 vCPUs (AMD EPYC)."]}}